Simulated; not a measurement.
{"fragment": "Co(CO)3", "formula": "CoC3O3", "covered_by": "O*, 3 in the cell, or 2.7 a nm²", "face": "CoSi₂(111)", "about": "Part of a network of reactions for the thermal atomic layer deposition of CoSi2 on itself. The slab was cut from the crystal at rev-vdW-DF2's lattice (a = 5.349 Å), and is 10.7 Å thick, with its lowest 50% of atoms held and Si outermost. In rev-vdW-DF2 it had the lowest surface energy of 18 endings of 9 low-index faces that aren't polar, each in its smallest cell, at chemical potentials midway between those of the film's equilibria with its two neighbouring solids. In rev-vdW-DF2's tests of this slab with Cl, CO and an adatom, a finer k-mesh than the energies' moved an energy of adsorption by up to 0.02 eV (1.6%), a wider cell (where the site was the same) by 0.01 eV (1.2%), and more held layers by 0.09 eV (7.5%), where the percentages are of those energies' mean size.", "method": "Plane-wave PAW DFT in our DFT code. rev-vdW-DF2 made the structures and vibrations, from starts that learned potentials proposed, and r²SCAN+rVV10, optB88-vdW and RPBE are single points on those structures. optB88-vdW is close kin to rev-vdW-DF2, so their agreement shows little. RPBE has no dispersion, so it binds large fragments too weakly, to the slab and to each other. A star marks what is adsorbed. Energies are electronic, with no zero-point energy unless they say so. PET-MAD ran with D3 dispersion. The slab is Co36Si72, with its lowest 54 atoms held, in a cell of 1.12 nm² by 27.5 Å, with a dipole correction. Its k-mesh is 2×2 shifted for structures and 3×3 shifted for energies, which are extrapolated from a Gaussian smearing of 0.2 eV. Each energy had a search for lower electronic states. rev-vdW-DF2's also tested for a magnet, and the other methods have spin only where it found one. In a bond or a structure the slab's atoms are marked (s) and the layer's (l), and z is from the slab's highest atom under the layer alone. Atoms count as bonded within 1.22 times the sum of their covalent radii plus 0.1 Å, and hollows of different stacking aren't told apart. Wavenumbers are with the slab held still, so by the reduced mass the stretch of a bond to one of its atoms is too low, by up to about half where that atom is much the lighter. The layer is held still too, so the stretch of a heavy atom's bond to one of its light atoms can be several times too low. The layer's copies are spectators, and whatever the equation names is added to them. Every structure has that same count, which stay whole on the slab but are arranged anew, and its energy is taken against the layer alone, as its own search arranged it, which needn't be the lowest way. What is added can squeeze the spectators into the rest of a small cell, which can cost more than on a wide face at this coverage. Only a metal atom that is added, bare or in a complex, may bond to spectators, and not if one of its ligands is their like. Any other bond to one counts as another species, and so as another step. Whether such a layer would form, or last at a process's temperature, isn't tested here.", "the_layer_alone_in_rev-vdW-DF2": {"copies_by_their_bonds": {"O to 1 Co and 1 Si": 2, "O to 1 Co and 2 Si": 1}, "it_rebuilds_the_face": "It moves atoms of the slab by up to about 0.9 Å."}, "known_errors": ["Against 9 binding energies of H, O and small molecules on Ru, Rh and Ir, derived from measurements, the mean absolute error was 0.33 eV (29% of the mean size) in rev-vdW-DF2, 0.49 (43%) in r²SCAN+rVV10, 0.33 (29%) in optB88-vdW and 0.29 (25%) in RPBE. In rev-vdW-DF2, all of them were too strong. RPBE's error is mostly that of NH₃ and two alkanes, which it binds too weakly or not at all. In rev-vdW-DF2, 7 differences between them of over 0.2 eV (0.61 on average) were 25% off, and 100% had the right sign. So rev-vdW-DF2 missed our pass mark (0.2 eV and 25%, with differences under 50% off and 85% right in sign). Trends between faces are barely tested. No measured case had a halogen, a precursor or a large ligand, or was on Mo or a compound.", "In all 26 whole reactions that were checked against tabulated enthalpies (of metal halides, carbonyls and RuO₄), all four methods put the way from the gaseous precursor to the film too far uphill, by a mean 1.6 to 1.9 eV a molecule (47% to 57% of the mean size). Their spread doesn't show this error, and how it's shared among the steps is unknown.", "That check is of clean faces. Among spectators only two values were checked, water's binding among O on Ru and CO's barrier to burning among O on Rh (with 0.44 of a layer, against the measured 0.5), and the mean absolute error was 0.18 eV (20% of the mean size) in rev-vdW-DF2, 0.33 (37%) in r²SCAN+rVV10, 0.18 (21%) in optB88-vdW and 0.27 (30%) in RPBE. These are too few for a pass.", "A lower arrangement may exist. A fragment that is no step's reactant has seldom had such a start.", "Of 161 random states and tops on covered faces, a search twice as long from another seed found one lower by over 0.1 eV for 29 (18%), by 1.12 eV at most, and only a higher one for 25. It found one for 1 of the 2 that had none.", "In 14 random cases with no spin in the narrower cells, VASP's r²SCAN+rVV10 gave the saddles' heights over their two ends within 0.008 eV of this program's on average (1.0% of their mean size), and 0.04 eV at worst."], "search": "The learned potential PET-MAD relaxed 56 starts, and then 32 changes to the lowest. Some were set aside, as it broke up (5 starts). Another learned potential relaxed the lowest again. DFT relaxed 5 of the proposed structures.", "reaction": "Co(solid) + 3 CH4(g) + 3 H2O(g) → Co(CO)3* + 9 H2(g)", "its_energy_eV": {"covered": {"rev-vdW-DF2": 4.19, "r²SCAN+rVV10": 5.07, "optB88-vdW": 3.84, "RPBE": 5.17, "range": "1.33 eV, 29% of their mean size (1.23 eV without RPBE)", "signs": "agree"}}, "in_rev-vdW-DF2": {"bonded": "Co to 1 Co and 3 Si", "bonds_to_the_slab_Å": {"Co1–Si(s)": [2.36, 2.6, 2.61], "Co1–Co(s)": [2.62]}, "own_bonds_Å": {"Co1–C2": 1.79, "C2–O3": 1.15, "Co1–C4": 1.79, "C4–O5": 1.15, "Co1–C6": 1.77, "C6–O7": 1.15}, "bader_charge_e": -0.23, "bader_charges_e": {"Co1": 0.28, "C2": 0.93, "O3": -1.11, "C4": 0.94, "O5": -1.1, "C6": 0.92, "O7": -1.1}, "work_function_eV": {"the_layer_alone": 5.38, "with_it": 5.35}, "wavenumbers_cm-1": "42 49 78 81 89 101 106 144 175 352 388 395 476 488 495 513 518 557 1996 2004 2043", "to_the_nearest_spectators_Å": ["C6–O(l) 2.91", "Co1–O(l) 3.44", "O7–O(l) 4.31"], "structure_Å": "Co1 0.00 0.00 1.26; C2 -0.22 -1.68 1.82; O3 -0.33 -2.70 2.35; C4 -1.38 0.79 2.08; O5 -2.23 1.27 2.68; C6 1.40 0.39 2.28; O7 2.26 0.61 3.01; Co(s) 0.05 0.49 -1.31; Si(s) -1.80 -0.68 -0.51; Si(s) 0.35 2.09 0.23; Si(s) 1.81 -0.72 -0.46; O(l) 1.92 2.72 0.60; O(l) -0.71 3.27 0.49; O(l) 4.59 3.23 0.50"}, "notes": ["So that value says nothing of the layer's effect, and isn't given."], "doubts": ["Some of these results are doubtful; see the notes after them."], "notes_on_the_results": {"doubts": ["Co(CO)3*, with the layer, moves an atom of the slab by about 1.12 Å, so it doesn't simply lie on the face as that was cut."]}, "run_times": ["a search for a fragment's layers with the learned potential PET-MAD (126 atoms): 4,763 s on 16 vCPUs (AMD EPYC).", "anneals by molecular dynamics, and relaxations with a learned potential, and not DFT (111 atoms): 139 s on one shared H100.", "relaxations with a learned potential, and not DFT, 2 runs (111 to 118 atoms): 1 to 3 s each on one shared H100.", "rev-vdW-DF2 relaxation of a slab in our DFT code, 8 runs (111 to 118 atoms): 63 to 257 s each on 16 vCPUs (AMD EPYC, Intel Xeon).", "rev-vdW-DF2 single point on a slab in our DFT code, with a search for lower electronic states, 4 runs (111 to 118 atoms): 27 to 584 s each on 16 vCPUs (AMD EPYC, Intel Xeon).", "a search for a fragment's poses with the learned potential PET-MAD (115 atoms): 1,668 s on 16 vCPUs (AMD EPYC).", "a search for a fragment's poses among spectators with the learned potential PET-MAD (118 atoms): 503 s on 16 vCPUs (AMD EPYC).", "r²SCAN+rVV10 single point on a slab in our DFT code, with a search for lower electronic states, 2 runs (111 to 118 atoms): 154 to 237 s each on 16 vCPUs (AMD EPYC, Intel Xeon).", "optB88-vdW single point on a slab in our DFT code, with a search for lower electronic states, 2 runs (111 to 118 atoms): 71 to 107 s each on 16 vCPUs (Intel Xeon).", "RPBE single point on a slab in our DFT code, with a search for lower electronic states, 2 runs (111 to 118 atoms): 37 to 53 s each on 16 vCPUs (AMD EPYC).", "rev-vdW-DF2 force constants of an adsorbate by finite differences in our DFT code, 2 runs (118 atoms): 461 to 596 s each on 16 vCPUs (AMD EPYC, Intel Xeon)."]}